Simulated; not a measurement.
{"formula": "MnRh2O6", "space_group": "P4_2/mnm", "property": "magnetocrystalline anisotropy and orbital moments", "method": {"name": "r²SCAN with spin–orbit coupling, by second variation with a local stand-in for r²SCAN's exchange–correlation kernel in the spins' response", "program": "dft", "known_error": "On 20 ferromagnetic metals in our tests, given their measured structures and orders, it had the measured easy direction for 15 and the anisotropy constant within a factor of two for 10, but another order can reverse its sign."}, "notes": ["The finest k-mesh has 1,728 points, with 106 empty bands and a smearing of 0.1 eV.", "An element's sites are numbered as they come in the structure.", "The remaining notes are on the crystal's structure and ground state.", "r²SCAN+U can choose the wrong magnetic order, or give one to a crystal that really has none."], "caution": "The crystal's structure or ground state is in some doubt; see the notes after the results.", "values": {"anisotropy_constant_MJ_per_m3": null}, "structure": {"cell": {"a": 4.464, "c": 9.066}, "sites": [["Mn", "2a", 0, 0, 0], ["Rh", "4e", 0, 0, 0.3328], ["O", "4f", 0.3006, 0.3006, 0], ["O", "8j", 0.3073, 0.3073, 0.3381]], "relaxed_in": "r²SCAN+U (U = 1.7 eV on Mn)", "starting_structure": "a calculated one from the Alexandria database"}, "ground_state": {"method": "r²SCAN+U", "program": "dft", "energy_above_hull_meV_per_atom": 24, "magnetic_order": "ferrimagnetic"}, "notes_on_the_results": {"notes": ["None of the figures below is given as a value, since it is an oxide or a halide that comes out as a metal, which is often false and then spoils the anisotropy.", "Spin–orbit coupling is added to the collinear state by second variation. In r²SCAN the spin moments within atomic spheres are Mn 2.44, Rh −0.41, O1 −0.09, O2 −0.11 μB. This calculation leaves out the U, so its moments and gap differ from the ground state's. The net spin moment gives μ₀M = 0.14 T. The magnetic atoms are taken to be those of Mn.", "The easy axis comes out as c. Spins at right angles to it, along [110], cost 0.206 meV per magnetic atom more, so K = 0.365 MJ/m³, to within about 0.092 from the k-points and their smearing.", "Orbital moments within atomic spheres, in second variation, with the spins along c and then along [110], and positive where parallel to the atom's spin: Mn −0.005 and −0.013; Rh 0.039 and 0.029; O1 0.003 and 0.004; O2 0.007 and 0.002 μB.", "The remaining notes are on the crystal's structure and ground state.", "The crystal comes out as a metal with its U, which suits insulators: a U favours moments, and an order of charges or orbitals that would open a gap can be missed.", "The ground state leaves out spin–orbit coupling, which is strong on Rh, and can change or remove the moments, and with them the order and any gap."]}, "run_times": {"this_property": ["r²SCAN single point with force-theorem magnetic anisotropy, 2 runs (18 atoms, 216 k-points, spin-polarised): 40 s and 78 s (1,728-point k-mesh for the non-self-consistent bands) on 16 vCPUs (AMD EPYC).", "pymatgen, Ewald sums of magnetic dipoles: 1 s on 4 vCPUs (AMD EPYC).", "Together these used 32 vCPU-minutes."]}}